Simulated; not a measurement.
{"formula": "CrAs", "space_group": "P6_3/mmc", "property": "barrier to an atom's migration", "of": {"atom": "Cr", "mechanism": "vacancy", "path": "the easiest"}, "method": {"name": "a search for hops in the learned potential PET-OMat, which gave no path to be calculated in r²SCAN", "program": "UPET 0.3.1 and ASE 3.30", "known_error": "For vacancies in eight pure metals in our tests, plain r²SCAN missed measured barriers by 0.12 eV on average."}, "notes": ["Within one search, any second potential only recalculates the energies, with no atom moved, and its figures aren't given here.", "The remaining notes are on the crystal's structure and ground state.", "r²SCAN can give a metal moments that are too large, or that the real one lacks, and can choose the wrong order.", "r²SCAN's large moments on Cr made several metals' volumes over 5% too large in our tests."], "caution": "Some of these results are doubtful; see the notes after them.", "values": {"barrier_eV": null}, "structure": {"cell": {"a": 3.759, "c": 5.46}, "sites": [["Cr", "2a", 0, 0, 0], ["As", "2c", "1/3", "2/3", 0.25]], "relaxed_in": "r²SCAN", "starting_structure": "a measured one from the Crystallography Open Database"}, "ground_state": {"method": "r²SCAN", "program": "dft", "energy_above_hull_meV_per_atom": 0, "magnetic_order": "antiferromagnetic"}, "notes_on_the_results": {"notes": ["No barrier is given, since the perfect crystal is unstable in the learned potential PET-OMat: relaxed from small random shifts, its atoms end up to 0.2 Å from their sites, and its energy falls by 8 meV per atom, which is too far for the search to follow hops between those sites. That rests on structures that the potential relaxed and DFT didn't.", "The remaining notes are on the crystal's structure and ground state.", "Its volume ends 7% larger than in the measured structure from which it began, which is beyond the usual error.", "The crystal's relaxation began in space group Pnma with 8 atoms in the primitive cell, and ended within 0.03 Å of the higher symmetry of space group P6_3/mmc."]}, "run_times": {"this_property": ["The learned potential PET-OMat, relaxations and nudged elastic bands for a vacancy's hops, unfinished (47 atoms): 16 s on 16 vCPUs (AMD EPYC)."]}}